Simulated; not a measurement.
{"molecule": "MnCp(C2H4)(CO)2", "what": "How dicarbonyl(cyclopentadienyl)(ethylene)manganese ionises, takes up an electron and breaks into ions, in the gas", "formula": "C9H9MnO2", "ligands": {"Cp": "cyclopentadienyl", "C2H4": "ethylene", "CO": "carbonyl"}, "about": "Each species is calculated as one molecule in vacuum, in its lowest form found. Molecules are chosen to fill series, and some have never been made.", "series": ["The ions of MnCp(CO)2L (L neutral), in the gas", "Ions by the loss of Cp from MnCp(CO)2L (L neutral), in the gas", "Ions by the loss of L from MnCp(CO)2L (L neutral), in the gas", "Ions by the loss of CO from MnCp(CO)2L (L neutral), in the gas"], "method": {"program": "PySCF 2.15.1, with density fitting. Our own code converges most of its orbitals, by direct minimisation, moves the atoms, and does some of its sums in a faster order.", "structures": "Relaxed in ωB97X-D3(BJ) and def2-TZVP (def2-SVP on C and H past 12 atoms), with core potentials beyond Kr, and with diffuse s and p functions for an anion. Differences of its forces gave the harmonic vibrations. Hirshfeld's charges and spins rest on spherical, spin-restricted Hartree–Fock atoms in their ground configurations, with fractional fillings.", "search": "A neutral's shapes, conformers and spins were searched with the learned potential OrbMol-v2, and then with DFT. Each ion was relaxed in its likely spins, first in def2-SVP, from the neutral's structure, from forms that the potential proposed and, with up to 8 atoms, from stretched and bent ones. It's the lowest form that any start reached, even if its bonds changed. Other isomers weren't searched for, and may lie lower. For MnCp(C2H4)(CO)2⁻, a low form with other bonds that the search had passed over was then tried in ωB97M-V. Whatever its spin, such a further form is given only if, with the shared terms, it's over 0.05 eV below the first in ωB97M-V, and below it in another functional too.", "energies": "Differences of single points on those structures, with all electrons and scalar relativity (X2C), in x2c-TZVPPall with diffuse s, p and d functions (on H, x2c-TZVPall with a diffuse s). Each electronic state is the lowest found in ωB97X-D3(BJ), and the other methods start from it. Open shells are unrestricted, and so is a singlet where that was found to lower it. The main method is ωB97M-V, whose VV10 term is added after convergence, and B2GP-PLYP is a double hybrid. Each species has the spin that is lowest in ωB97M-V, unless all three other functionals put another lower. PBE0, and r²SCAN more so, tend to spread a hole or an extra electron too widely, which makes such ions too stable. An anion counts only if it holds its electron, in ωB97M-V and at its own structure, since the energy of one that doesn't depends on the basis.", "shared_terms": "Every method's value includes the same spin–orbit shift, from two-component X2C with Boettger's screening, in a split-valence basis, with 30% exact and 70% non-collinear Slater exchange, whose spin part is scaled where a transition metal's spin would otherwise change. In tests that scaling itself lowered a state by up to 0.14 eV (2% of an ionisation energy), and which states had it isn't recorded. The shift can also miss much of a degenerate level's lowering, which matters most in small radicals of heavy metals. Adiabatic values and thresholds are for 0 K, with the same unscaled zero-point energies. Vertical ones have none. An affinity is positive where the anion lies below the neutral.", "neutrals_whose_search_was_refined_in_PBE0-D3(BJ)_in_dft": ["MnCp(C2H4)(CO)2", "Cp", "MnCp(CO)2", "C2H4", "MnCp(C2H4)(CO)", "CO"]}, "checks_against_measurements": ["On 24 measured vertical ionisation energies of transition metals' compounds (d⁰ and d¹⁰ halides and oxides, metallocenes and two carbonyls), ωB97M-V is off by a mean of 0.22 eV (2.3%), which passes the limit of 5% that was set beforehand, as do its trends. It had no case like this one, so this counts as unchecked.", "On 23 measured adiabatic ionisation energies of transition metals' compounds (small oxides, carbonyls, Cp compounds and three monofluorides), ωB97M-V is off by a mean of 0.22 eV (2.9%), which passes the limit of 5% that was set beforehand, as do its trends. It had no case like this one, so this counts as unchecked.", "On 36 measured adiabatic electron affinities of transition metals' compounds (mostly oxides and carbonyls, with only two halides), ωB97M-V is off by a mean of 0.20 eV (9.8%), which passes the limit of 12% that was set beforehand, as do its trends. It had no case like this one, so this counts as unchecked.", "On 14 measured vertical detachment energies (two thirds of them of metal halides' closed-shell anions), ωB97M-V is off by a mean of 0.13 eV (2.7%), but that is too few to judge. It gave no value for 1 more. Its mean signed error is -2.0%, and its largest is 0.22 eV. Its differences between related molecules are 17% off, and 5 of the 5 that are clearly not zero have the right sign. The other methods' mean errors are PBE0-D3(BJ) 11.1% on 14, r²SCAN-D4 15.0% on 14, B2GP-PLYP-D3(BJ) 5.4% on 14, CCSD(T) 1.2% on 14.", "On 16 measured thresholds of dissociative ionisation (of halomethanes, three hydrides and three carbonyls), ωB97M-V is off by a mean of 0.25 eV (2.1%), which passes the limit of 3% that was set beforehand, as do its trends. It had no case like this one, so this counts as unchecked.", "Vertical affinities and the other thresholds have no check of their own."], "check_of_the_search": "120 of these molecules, of up to 25 atoms, were drawn at random and calculated again from other starts, with twice the search. Of 63 main-group ones, 59 kept their ionisation energies and adiabatic affinity within 0.05 eV (about 0.5% of an ionisation energy), and in 1 a value changed by over 0.2 eV or only one search found the ion. Of 57 with a transition metal, 54 kept their ionisation energies and adiabatic affinity within 0.05 eV (about 0.5% of an ionisation energy), and in none a value changed by over 0.2 eV or only one search found the ion.", "check_in_a_second_code": "Psi4 1.11 repeated ωB97M-V's single points for 56 small molecules drawn at random, from its own first guess and with no search for the electronic state. Of 99 adiabatic ionisation energies and affinities, 88 agree within 0.02 eV (about 0.2% of an ionisation energy, or 1% of an affinity), and 9 differ by over 0.1 eV. In 8 of those Psi4's total energies are the higher, as they would be if it stopped in a higher state. The median difference is 0.3 meV. ", "doubts": ["Some of these results are doubtful; see the notes after them."], "ionisation": {"vertical_ionisation_energy": {"eV": {"ωB97M-V": 7.31, "PBE0-D3(BJ)": 7.25, "r²SCAN-D4": 7.37, "B2GP-PLYP-D3(BJ)": 7.88}, "agreement": "They agree on its sign, and span 0.63 eV (9% of ωB97M-V's).", "of_which_eV": {"spin–orbit": 0.0}}, "adiabatic_ionisation_energy": {"eV": {"ωB97M-V": 6.71, "PBE0-D3(BJ)": 6.86, "r²SCAN-D4": 7.07, "B2GP-PLYP-D3(BJ)": 7.85}, "agreement": "They agree on its sign, and span 1.14 eV (17% of ωB97M-V's).", "of_which_eV": {"zero-point": -0.02, "spin–orbit": 0.0}}, "the_ion's_relaxation_from_the_neutral's_structure_in_ωB97M-V_eV": -0.58, "the_orbital_that_is_emptied_in_ωB97M-V": {"percent_on": {"Mn 3d": 82, "C 2p": 8, "O 2p": 6}, "rms_radius_Å": 1.3, "without_that_electron_it_is_a": "doublet"}}, "attachment": {"adiabatic_electron_affinity": {"the_ion_is": "loosely held pieces", "eV": {"ωB97M-V": 0.23, "PBE0-D3(BJ)": 0.32, "r²SCAN-D4": 0.32, "B2GP-PLYP-D3(BJ)": -1.21}, "agreement": "They disagree on its sign, and span 1.53 eV (665% of ωB97M-V's).", "of_which_eV": {"zero-point": 0.19, "spin–orbit": 0.0}}, "anion's_vertical_detachment_energy": {"the_ion_is": "loosely held pieces", "eV": {"ωB97M-V": 1.65, "PBE0-D3(BJ)": 1.69, "r²SCAN-D4": 1.88, "B2GP-PLYP-D3(BJ)": 1.71}, "agreement": "They agree on its sign, and span 0.23 eV (14% of ωB97M-V's).", "of_which_eV": {"spin–orbit": 0.0}}, "the_extra_electron's_orbital_in_the_relaxed_anion_in_ωB97M-V": {"percent_on": {"Mn 3d": 39, "C 2p": 37, "O 2p": 20, "beyond the free atoms' filled and partly filled shells": 4}, "rms_radius_Å": 1.8, "without_that_electron_it_is_a": "triplet"}, "notes": ["At the neutral's structure, MnCp(C2H4)(CO)2⁻ isn't bound in these calculations, so no vertical affinity is given.", "MnCp(C2H4)(CO)2⁻ has 2 stretched or broken Mn–C bonds (3.90, 4.26 Å). Without the long bonds, its pieces are C7H5MnO2 (Hirshfeld charge -0.96) and C2H4 (Hirshfeld charge -0.04).", "A spectrum is unlikely to show the adiabatic value, since that form is so unlike the neutral, and a barrier may lie between them.", "In the search's def2-SVP, the lowest form with the neutral's bonds is a quartet 0.5 eV higher, which may not be a minimum."]}, "breaking": {"a_threshold_is": "The least energy that an electron has to bring, for two parts at rest in their lowest forms. An ion can appear later than that, since no barrier or rate of breaking is calculated, and attachment happens only at the molecule's resonances, which aren't calculated either. A negative threshold means that the step gives out energy. To break a bond into neutrals or an ion pair, an electron usually has to excite the molecule first, which can take several eV more than the energy given. Only the breaks that are listed were calculated, and another, such as one within a ligand or the loss of H2 or HX, may need less.", "breaks": [{"parts": [{"species": "Mn(C2H4)(CO)2", "name": "dicarbonyl(ethylene)manganese", "spins": {"Mn(C2H4)(CO)2": "quartet", "Mn(C2H4)(CO)2⁺": "quintet", "Mn(C2H4)(CO)2⁻": "triplet"}, "in_ωB97M-V_eV": {"adiabatic ionisation energy": 6.04, "adiabatic electron affinity": 1.13}}, {"species": "Cp", "name": "cyclopentadienyl radical", "spins": {"Cp": "doublet", "Cp⁺": "triplet", "Cp⁻": "singlet"}, "in_ωB97M-V_eV": {"adiabatic ionisation energy": 8.32, "adiabatic electron affinity": 1.78}}], "thresholds": [{"bond dissociation energy at 0 K": "MnCp(C2H4)(CO)2 → Mn(C2H4)(CO)2 + Cp", "eV": {"ωB97M-V": 3.68, "PBE0-D3(BJ)": 3.36, "r²SCAN-D4": 3.75, "B2GP-PLYP-D3(BJ)": 5.15}, "agreement": "They agree on its sign, and span 1.79 eV (49% of ωB97M-V's).", "of_which_eV": {"zero-point": -0.31, "spin–orbit": 0.0}}, {"dissociative ionisation": "e⁻ + MnCp(C2H4)(CO)2 → Mn(C2H4)(CO)2⁺ + Cp + 2 e⁻", "eV": {"ωB97M-V": 9.72, "PBE0-D3(BJ)": 9.79, "r²SCAN-D4": 10.72, "B2GP-PLYP-D3(BJ)": 11.5}, "agreement": "They agree on its sign, and span 1.78 eV (18% of ωB97M-V's).", "of_which_eV": {"zero-point": -0.34, "spin–orbit": 0.0}, "dissociation_energy_of_MnCp(C2H4)(CO)2⁺_into_these_in_ωB97M-V_eV": 3.01}, {"dissociative ionisation": "e⁻ + MnCp(C2H4)(CO)2 → Mn(C2H4)(CO)2 + Cp⁺ + 2 e⁻", "eV": {"ωB97M-V": 11.99, "PBE0-D3(BJ)": 11.61, "r²SCAN-D4": 11.95, "B2GP-PLYP-D3(BJ)": 13.34}, "agreement": "They agree on its sign, and span 1.73 eV (14% of ωB97M-V's).", "of_which_eV": {"zero-point": -0.23, "spin–orbit": 0.0}, "dissociation_energy_of_MnCp(C2H4)(CO)2⁺_into_these_in_ωB97M-V_eV": 5.29}, {"dissociative attachment": "e⁻ + MnCp(C2H4)(CO)2 → Mn(C2H4)(CO)2⁻ + Cp", "eV": {"ωB97M-V": 2.55, "PBE0-D3(BJ)": 2.2, "r²SCAN-D4": 2.48, "B2GP-PLYP-D3(BJ)": 4.45}, "agreement": "They agree on its sign, and span 2.25 eV (88% of ωB97M-V's).", "of_which_eV": {"zero-point": -0.38, "spin–orbit": 0.0}, "dissociation_energy_of_MnCp(C2H4)(CO)2⁻_into_these_in_ωB97M-V_eV": 2.78}, {"dissociative attachment": "e⁻ + MnCp(C2H4)(CO)2 → Mn(C2H4)(CO)2 + Cp⁻", "eV": {"ωB97M-V": 1.89, "PBE0-D3(BJ)": 1.63, "r²SCAN-D4": 2.06, "B2GP-PLYP-D3(BJ)": 3.32}, "agreement": "They agree on its sign, and span 1.69 eV (89% of ωB97M-V's).", "of_which_eV": {"zero-point": -0.31, "spin–orbit": 0.0}, "dissociation_energy_of_MnCp(C2H4)(CO)2⁻_into_these_in_ωB97M-V_eV": 2.12}, {"ion pair": "e⁻ + MnCp(C2H4)(CO)2 → Mn(C2H4)(CO)2⁺ + Cp⁻ + e⁻", "eV": {"ωB97M-V": 7.93, "PBE0-D3(BJ)": 8.06, "r²SCAN-D4": 9.03, "B2GP-PLYP-D3(BJ)": 9.66}, "agreement": "They agree on its sign, and span 1.73 eV (22% of ωB97M-V's).", "of_which_eV": {"zero-point": -0.34, "spin–orbit": 0.0}}]}, {"parts": [{"species": "MnCp(CO)2", "name": "dicarbonyl(cyclopentadienyl)manganese", "spins": {"MnCp(CO)2": "triplet", "MnCp(CO)2⁺": "quartet", "MnCp(CO)2⁻": "doublet"}, "in_ωB97M-V_eV": {"adiabatic ionisation energy": 6.55, "adiabatic electron affinity": 1.2}}, {"species": "C2H4", "name": "ethylene", "spins": {"C2H4": "singlet", "C2H4⁺": "doublet"}, "in_ωB97M-V_eV": {"adiabatic ionisation energy": 10.23}, "notes": ["No form of C2H4⁻ was found that holds its electron and lies less than 1 eV above C2H4, in ωB97X-D3(BJ) and without zero-point energy."]}], "thresholds": [{"bond dissociation energy at 0 K": "MnCp(C2H4)(CO)2 → MnCp(CO)2 + C2H4", "eV": {"ωB97M-V": 1.12, "PBE0-D3(BJ)": 1.17, "r²SCAN-D4": 1.47, "B2GP-PLYP-D3(BJ)": 2.33}, "agreement": "They agree on its sign, and span 1.21 eV (108% of ωB97M-V's).", "of_which_eV": {"zero-point": -0.17, "spin–orbit": 0.0}}, {"dissociative ionisation": "e⁻ + MnCp(C2H4)(CO)2 → MnCp(CO)2⁺ + C2H4 + 2 e⁻", "eV": {"ωB97M-V": 7.67, "PBE0-D3(BJ)": 7.9, "r²SCAN-D4": 8.6, "B2GP-PLYP-D3(BJ)": 9.3}, "agreement": "They agree on its sign, and span 1.63 eV (21% of ωB97M-V's).", "of_which_eV": {"zero-point": -0.18, "spin–orbit": 0.0}, "dissociation_energy_of_MnCp(C2H4)(CO)2⁺_into_these_in_ωB97M-V_eV": 0.96}, {"dissociative ionisation": "e⁻ + MnCp(C2H4)(CO)2 → MnCp(CO)2 + C2H4⁺ + 2 e⁻", "eV": {"ωB97M-V": 11.36, "PBE0-D3(BJ)": 11.38, "r²SCAN-D4": 11.64, "B2GP-PLYP-D3(BJ)": 12.61}, "agreement": "They agree on its sign, and span 1.25 eV (11% of ωB97M-V's).", "of_which_eV": {"zero-point": -0.23, "spin–orbit": 0.0}, "dissociation_energy_of_MnCp(C2H4)(CO)2⁺_into_these_in_ωB97M-V_eV": 4.65}, {"dissociative attachment": "e⁻ + MnCp(C2H4)(CO)2 → MnCp(CO)2⁻ + C2H4", "eV": {"ωB97M-V": -0.07, "PBE0-D3(BJ)": -0.15, "r²SCAN-D4": -0.14, "B2GP-PLYP-D3(BJ)": 1.35}, "agreement": "They disagree on its sign, and span 1.50 eV (2143% of ωB97M-V's).", "of_which_eV": {"zero-point": -0.21, "spin–orbit": 0.0}, "dissociation_energy_of_MnCp(C2H4)(CO)2⁻_into_these_in_ωB97M-V_eV": 0.16}, {"ion pair": "e⁻ + MnCp(C2H4)(CO)2 → MnCp(CO)2⁻ + C2H4⁺ + e⁻", "eV": {"ωB97M-V": 10.16, "PBE0-D3(BJ)": 10.06, "r²SCAN-D4": 10.03, "B2GP-PLYP-D3(BJ)": 11.63}, "agreement": "They agree on its sign, and span 1.60 eV (16% of ωB97M-V's).", "of_which_eV": {"zero-point": -0.27, "spin–orbit": 0.0}}]}, {"parts": [{"species": "MnCp(C2H4)(CO)", "name": "carbonyl(cyclopentadienyl)(ethylene)manganese", "spins": {"MnCp(C2H4)(CO)": "triplet"}, "notes": ["Its ions weren't calculated here."]}, {"species": "CO", "name": "carbon monoxide", "spins": {"CO": "singlet", "CO⁺": "doublet"}, "in_ωB97M-V_eV": {"adiabatic ionisation energy": 14.21}, "notes": ["No form of CO⁻ was found that holds its electron and lies less than 1 eV above CO, in ωB97X-D3(BJ) and without zero-point energy."]}], "thresholds": [{"bond dissociation energy at 0 K": "MnCp(C2H4)(CO)2 → MnCp(C2H4)(CO) + CO", "eV": {"ωB97M-V": 1.3, "PBE0-D3(BJ)": 1.44, "r²SCAN-D4": 1.89, "B2GP-PLYP-D3(BJ)": 2.89}, "agreement": "They agree on its sign, and span 1.59 eV (122% of ωB97M-V's).", "of_which_eV": {"zero-point": -0.18, "spin–orbit": 0.0}}, {"dissociative ionisation": "e⁻ + MnCp(C2H4)(CO)2 → MnCp(C2H4)(CO) + CO⁺ + 2 e⁻", "eV": {"ωB97M-V": 15.51, "PBE0-D3(BJ)": 15.42, "r²SCAN-D4": 15.72, "B2GP-PLYP-D3(BJ)": 16.91}, "agreement": "They agree on its sign, and span 1.49 eV (10% of ωB97M-V's).", "of_which_eV": {"zero-point": -0.17, "spin–orbit": 0.0}, "dissociation_energy_of_MnCp(C2H4)(CO)2⁺_into_these_in_ωB97M-V_eV": 8.81}]}], "notes": ["Some or all of the channels that give an ion of MnCp(C2H4)(CO) are missing here, and they may need much less than those given."]}, "structures": [{"species": "MnCp(C2H4)(CO)2", "spin": "singlet", "in_ωB97X-D3(BJ)": {"parts": [{"part": "Mn", "count": 1, "Hirshfeld_charge_e": 0.04}, {"part": "Cp", "count": 1, "distances_Å": {"Mn–C": [2.117, 2.136, 2.136, 2.166, 2.166]}, "Hirshfeld_charge_e": 0.07}, {"part": "C2H4", "count": 1, "distances_Å": {"Mn–C": [2.123, 2.124]}, "Hirshfeld_charge_e": -0.02}, {"part": "CO", "count": 2, "distances_Å": {"Mn–C": 1.786}, "Hirshfeld_charge_e": -0.05}], "angles_degrees": {"C–Mn–C": [91], "C–Mn–C2H4": [94], "C–Mn–Cp": [122], "C2H4–Mn–Cp": [125]}, "zero_point_energy_eV": 4.337, "atoms_Å": "Mn 0.000 0.000 0.000; C -1.980 0.268 -0.836; C -1.811 1.090 0.309; C -1.543 0.247 1.429; C -1.556 -1.102 0.962; C -1.822 -1.087 -0.432; H -2.194 0.616 -1.845; H -1.875 2.177 0.328; H -1.380 0.572 2.455; H -1.391 -1.991 1.570; H -1.892 -1.962 -1.077; C 0.998 -1.078 -1.534; C 0.839 0.254 -1.934; H 1.994 -1.446 -1.273; H 0.322 -1.851 -1.906; H 0.038 0.531 -2.623; H 1.714 0.908 -1.981; C 0.894 1.523 0.267; O 1.422 2.527 0.452; C 1.175 -0.906 0.994; O 1.888 -1.512 1.662"}}, {"species": "MnCp(C2H4)(CO)2⁺", "spin": "doublet", "⟨S²⟩_in_ωB97M-V": 0.77, "spins_relaxed": ["doublet", "quartet", "sextet"], "electronic_energies_of_other_low_spins_over_this_one_eV": {"sextet": {"ωB97M-V": 0.59, "PBE0-D3(BJ)": 0.8, "r²SCAN-D4": 1.81, "B2GP-PLYP-D3(BJ)": 1.1}}, "starts_relaxed": {"by the learned potential": 90, "by DFT": 5}, "in_ωB97X-D3(BJ)": {"parts": [{"part": "Mn", "count": 1, "Hirshfeld_charge_e": 0.14, "Hirshfeld_spin": 0.99}, {"part": "Cp", "count": 1, "distances_Å": {"Mn–C": [2.104, 2.138, 2.153, 2.168, 2.173]}, "Hirshfeld_charge_e": 0.37, "Hirshfeld_spin": 0.0}, {"part": "C2H4", "count": 1, "distances_Å": {"Mn–C": [2.208, 2.267]}, "Hirshfeld_charge_e": 0.23, "Hirshfeld_spin": 0.02}, {"part": "CO", "count": 1, "distances_Å": {"Mn–C": 1.863}, "Hirshfeld_charge_e": 0.11, "Hirshfeld_spin": -0.02}, {"part": "CO", "count": 1, "distances_Å": {"Mn–C": 1.906}, "Hirshfeld_charge_e": 0.15, "Hirshfeld_spin": 0.01}], "angles_degrees": {"C–Mn–C": [88], "C–Mn–C2H4": [94, 96], "C–Mn–Cp": [119, 120], "C2H4–Mn–Cp": [130]}, "zero_point_energy_eV": 4.315, "atoms_Å": "Mn 0.000 0.000 0.000; C -0.361 2.064 0.576; C -1.539 1.526 -0.025; C -1.215 1.132 -1.346; C 0.175 1.401 -1.561; C 0.687 2.007 -0.371; H -0.277 2.445 1.595; H -2.521 1.452 0.442; H -1.905 0.700 -2.072; H 0.730 1.237 -2.485; H 1.711 2.350 -0.216; C -1.144 -0.695 1.755; C 0.007 -1.439 1.752; H -2.068 -1.086 1.315; H -1.253 0.159 2.428; H 0.037 -2.449 1.333; H 0.844 -1.167 2.403; C 1.796 -0.492 0.042; O 2.898 -0.756 0.040; C -0.296 -1.490 -1.150; O -0.479 -2.362 -1.844"}}, {"species": "MnCp(C2H4)(CO)2⁻", "spin": "doublet", "⟨S²⟩_in_ωB97M-V": 0.86, "spins_relaxed": ["doublet", "quartet"], "electronic_energies_of_other_low_spins_over_this_one_eV": {"quartet": {"ωB97M-V": 0.31, "PBE0-D3(BJ)": 0.01, "r²SCAN-D4": 0.68, "B2GP-PLYP-D3(BJ)": 0.86}}, "starts_relaxed": {"by the learned potential": 60, "by DFT": 6}, "in_ωB97X-D3(BJ)": {"parts": [{"part": "Mn", "count": 1, "Hirshfeld_charge_e": -0.03, "Hirshfeld_spin": 1.29}, {"part": "Cp", "count": 1, "distances_Å": {"Mn–C": [2.161, 2.165, 2.19, 2.194, 2.233]}, "Hirshfeld_charge_e": -0.3, "Hirshfeld_spin": 0.05}, {"part": "C2H4", "count": 1, "distances_Å": {"Mn–C": [3.897, 4.261]}, "Hirshfeld_charge_e": -0.04, "Hirshfeld_spin": 0.0}, {"part": "CO", "count": 2, "distances_Å": {"Mn–C": 1.761}, "Hirshfeld_charge_e": -0.32, "Hirshfeld_spin": -0.17}], "angles_degrees": {"C–Mn–C": [89], "C–Mn–C2H4": [67, 87], "C–Mn–Cp": [135, 136], "C2H4–Mn–Cp": [102]}, "zero_point_energy_eV": 4.152, "atoms_Å": "Mn 0.000 0.000 0.000; C -1.754 0.248 -1.245; C -2.006 0.889 0.012; C -1.981 -0.107 1.025; C -1.670 -1.353 0.417; C -1.544 -1.139 -0.995; H -1.731 0.740 -2.218; H -2.198 1.952 0.160; H -2.102 0.069 2.095; H -1.559 -2.308 0.931; H -1.319 -1.902 -1.740; C 1.639 -1.959 -3.411; C 1.146 -0.743 -3.650; H 1.786 -2.307 -2.382; H 1.920 -2.641 -4.223; H 1.001 -0.374 -4.674; H 0.875 -0.081 -2.818; C 1.071 1.380 -0.220; O 1.794 2.293 -0.399; C 1.412 -1.031 0.178; O 2.357 -1.734 0.254"}}], "notes_on_the_results": {"doubts": ["The double hybrid lies 1.90 eV outside the other functionals' range for e⁻ + MnCp(C2H4)(CO)2 → Mn(C2H4)(CO)2⁻ + Cp (and over 0.6 eV for the adiabatic ionisation energy, the adiabatic electron affinity and 12 more thresholds). Either side may be wrong, as where one determinant describes a species badly.", "In the reference determinant of B2GP-PLYP-D3(BJ), MnCp(C2H4)(CO)2⁻ is a mixture of spins (⟨S²⟩ is 1.91, against 0.75 for a pure doublet), which makes B2GP-PLYP-D3(BJ) less sure.", "In the reference determinant of B2GP-PLYP-D3(BJ), Mn(C2H4)(CO)2 is a mixture of spins (⟨S²⟩ is 4.38, against 3.75 for a pure quartet), which makes B2GP-PLYP-D3(BJ) less sure.", "In ωB97M-V, Mn(C2H4)(CO)2⁻ is a mixture of spins (⟨S²⟩ is 2.66, against 2.00 for a pure triplet), and no energy is corrected for that.", "The methods disagree on the spin of MnCp(CO)2: the singlet is lower in B2GP-PLYP-D3(BJ), by up to 0.07 eV. The relaxed MnCp(CO)2 is taken as the triplet in every method.", "In the reference determinant of B2GP-PLYP-D3(BJ), MnCp(CO)2 is a mixture of spins (⟨S²⟩ is 2.27, against 2.00 for a pure triplet), which makes B2GP-PLYP-D3(BJ) less sure.", "The sextet of MnCp(CO)2⁺ lies too close to its quartet to be sure of its spin.", "In the reference determinant of B2GP-PLYP-D3(BJ), MnCp(CO)2⁻ is a mixture of spins (⟨S²⟩ is 1.91, against 0.75 for a pure doublet), which makes B2GP-PLYP-D3(BJ) less sure.", "The methods disagree on the spin of MnCp(C2H4)(CO): the singlet is lower in B2GP-PLYP-D3(BJ), by up to 0.20 eV. The relaxed MnCp(C2H4)(CO) is taken as the triplet in every method.", "In the reference determinant of B2GP-PLYP-D3(BJ), MnCp(C2H4)(CO) is a mixture of spins (⟨S²⟩ is 2.68, against 2.00 for a pure triplet), which makes B2GP-PLYP-D3(BJ) less sure.", "In the reference determinant of B2GP-PLYP-D3(BJ), MnCp(C2H4)(CO)2 at the anion's structure is a mixture of spins (⟨S²⟩ is 2.61, against 2.00 for a pure triplet), which makes B2GP-PLYP-D3(BJ) less sure.", "In B2GP-PLYP-D3(BJ), MnCp(C2H4)(CO)2 at the anion's structure slid away from the electronic state that it started in."]}, "run_times": ["ωB97X-D3(BJ) relaxations of a neutral species, with its vibrations, and its single points in four functionals and with spin–orbit coupling, and its ions at that structure, its Hartree–Fock orbitals and its dipole in small fields, in PySCF (21 atoms): 1,106 s on 16 vCPUs (AMD EPYC).", "search over the ions' shapes, conformers and spins, with the learned potential OrbMol-v2, 5 runs (6 to 21 atoms): 25 to 471 s each on 4 vCPUs (AMD EPYC).", "ωB97X-D3(BJ) relaxations of a cation, with its vibrations, and its single points in four functionals and with spin–orbit coupling, in PySCF (21 atoms): 2,617 s on 16 vCPUs (AMD EPYC).", "ωB97X-D3(BJ) relaxations of an anion, with its vibrations, and its single points in four functionals and with spin–orbit coupling, in PySCF (21 atoms): 5,391 s on 16 vCPUs (Intel Xeon).", "ωB97X-D3(BJ) relaxations of an anion, with a single point in ωB97M-V, in PySCF (21 atoms): 641 s on 8 vCPUs (Intel Xeon).", "search over shapes, conformers and spins, with the learned potential OrbMol-v2 (11 atoms): 55 s on 4 vCPUs (AMD EPYC).", "ωB97X-D3(BJ) relaxations of a neutral species, with its vibrations, and its single points in four functionals and with spin–orbit coupling, and its ions at that structure, its Hartree–Fock orbitals and its dipole in small fields, in PySCF, 2 runs (11 to 15 atoms): 2,374 to 2,609 s each on 8 vCPUs (AMD EPYC).", "ωB97X-D3(BJ) relaxations of a cation, with its vibrations, and its single points in four functionals and with spin–orbit coupling, in PySCF, 2 runs (11 to 15 atoms): 1,730 to 3,027 s each on 8 vCPUs (AMD EPYC).", "ωB97X-D3(BJ) relaxations of an anion, with its vibrations, and its single points in four functionals and with spin–orbit coupling, in PySCF, 2 runs (11 to 15 atoms): 3,055 to 3,306 s each on 8 vCPUs (AMD EPYC, Intel Xeon).", "ωB97X-D3(BJ) relaxations of a neutral species, with its vibrations, and its single points in four functionals and with spin–orbit coupling, and its ions at that structure, its Hartree–Fock orbitals and its dipole in small fields, in PySCF, 3 runs (2 to 10 atoms): 21 to 519 s each on 4 vCPUs (AMD EPYC).", "ωB97X-D3(BJ) relaxations of a cation, with its vibrations, and its single points in four functionals and with spin–orbit coupling, in PySCF, 3 runs (2 to 10 atoms): 26 to 537 s each on 4 vCPUs (AMD EPYC).", "ωB97X-D3(BJ) relaxations of an anion, with its vibrations, and its single points in four functionals and with spin–orbit coupling, in PySCF (10 atoms): 441 s on 4 vCPUs (AMD EPYC).", "ωB97X-D3(BJ) relaxations of an anion, in PySCF, 2 runs (2 to 6 atoms): 14 to 246 s each on 4 vCPUs (AMD EPYC, Intel Xeon).", "ωB97X-D3(BJ) relaxations of a neutral species, with its vibrations, and its single points in four functionals and with spin–orbit coupling, in PySCF (19 atoms): 2,287 s on 8 vCPUs (Intel Xeon)."]}